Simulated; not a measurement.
{"formula": "YAlGeO5", "space_group": "Pbam", "property": "vacancy", "of": {"defect": "Ge vacancy", "charge": 0}, "method": {"name": "r²SCAN supercell, relaxed in a fixed cell", "program": "dft", "known_error": "In 25 pure metals the vacancy's energy was 0.3 eV from the measured one on average and up to 1.1 eV off, and five vacancies other than O's in compounds with a gap were 0.2 to 1.1 eV too low; no alloy or metallic compound was checked, and of magnetic compounds only two oxides, whose O vacancies were 0.3 and 0.9 eV too high."}, "notes": ["It is in a supercell of 128 atoms that repeats every 11.2 Å.", "In the compound the chemical potential of Ge is at most its element's, and wherever it is lower, the vacancy costs less by as much.", "Only the neutral defect was calculated, though in a crystal with a gap a charged one may cost less.", "The remaining notes are on the crystal's structure and ground state.", "The gap in r²SCAN is typically 20 to 30% too narrow, by our tests."], "caution": "Some of these results are doubtful; see the notes after them.", "values": {"formation_energy_with_its_atom_put_in_its_element_eV": 10.17, "element_as": "Ge (space group Fd-3m)", "change_of_net_moment_muB": 0.0}, "structure": {"cell": {"a": 7.242, "b": 8.335, "c": 5.611}, "sites": [["Y", "4g", 0.1427, 0.3261, 0], ["Al", "4e", 0, 0, 0.2497], ["Ge", "4h", 0.1194, 0.6441, 0.5], ["O", "4f", 0, 0.5, 0.2861], ["O", "4g", 0.1614, 0.0534, 0], ["O", "4h", 0.1542, 0.0693, 0.5], ["O", "8i", 0.1058, 0.7875, 0.2545]], "relaxed_in": "r²SCAN", "starting_structure": "a calculated one from the Materials Project"}, "ground_state": {"method": "r²SCAN", "program": "dft", "energy_above_hull_meV_per_atom": 0, "magnetic_order": "none"}, "notes_on_the_results": {"notes": ["Those differ slightly, which adds to the error of any difference between the runs, and can by itself fail a check.", "With no atom moved, it would take 14.02 eV in a run without spin, and perhaps far less with spin.", "Relaxing moves the nearest atoms: 5 O by between 1.17 Å inwards and 0.17 Å outwards. That counts only the distance from the site, and the whole move is up to 1.98 Å. The distances that shorten by 0.4 Å or more, to under 3.6 Å, are 2 O–O from 2.87 to 1.47 Å, 2 O–Y from 4.60 to 3.35 Å, 2 Al–O from 4.60 to 2.98 Å, 1 Ge–O from 3.81 to 3.34 Å, 1 O–O from 4.71 to 2.75 Å and 1 O–O from 4.39 to 3.13 Å.", "The crystal's gap in r²SCAN is 4.83 eV, and the vacancy leaves 6.0 electrons in it, about 0.7 eV above the valence band (from 0.4 to 0.9 eV in this cell). Its empty levels lie down to about 0.2 eV under the conduction band.", "A learned potential (PET-OMat) gave DFT its first guess. It also pushed the atoms around this vacancy to look for other minima, and the lowest that it reached in that way led DFT to a higher form. Nine further starting structures for DFT had a new bond or two between the vacancy's anions, or one anion moved into the empty site. One of the second kind gave the lowest form. Also relaxed: the same site from a pushed guess, 0.13 eV higher (its largest move is O's 1.90 Å, its shortest new contact is O–O at 1.47 Å and its highest filled level lies about 1.0 eV above the valence band); the same site from a starting structure with bonded anions, 0.66 eV higher (its largest move is O's 0.66 Å, its shortest new contact is O–O at 1.33 Å and its highest filled level lies about 0.9 eV above the valence band); the same site from a starting structure with bonded anions, 0.76 eV higher (its largest move is O's 0.85 Å, its shortest new contact is O–O at 1.33 Å and its highest filled level lies about 0.5 eV above the valence band); the same site from a starting structure with bonded anions, 0.94 eV higher; the same site from its first guess, 1.07 eV higher; the same site from a starting structure with bonded anions, 2.06 eV higher; the same site from a starting structure with bonded anions, 2.13 eV higher."]}, "run_times": {"this_property": ["The learned potential PET-OMat, relaxations of a supercell with a vacancy (127 atoms, 1 defect position): 82 s on 16 vCPUs (AMD EPYC).", "r²SCAN relaxation in a fixed cell, 17 runs (4 k-points): from 28 s (128 atoms, 6 steps) to 1.8 min (127 atoms, 18 steps) on 16 vCPUs (AMD EPYC), summing to 18 min.", "r²SCAN single point, 23 runs (127 atoms): from 23 s (4 k-points) to 65 s (16 k-points) on 16 vCPUs, summing to 17 min.", "r²SCAN single point, 2 runs (32 atoms): 12 s (16 k-points) and 24 s (64 k-points) on 4 vCPUs (AMD EPYC).", "r²SCAN single point (127 atoms, 4 k-points, spin-polarised): 12 min on 32 vCPUs (AMD EPYC).", "r²SCAN single point (127 atoms, 4 k-points, spin-polarised): 2.5 min on 16 vCPUs (AMD EPYC).", "Together these used 17 vCPU-hours.", "Its runs, timed or not, include those on the perfect crystal, but not any shared ones behind its element's energy."]}}